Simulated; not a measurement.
{"formula": "Ac3RuO8", "space_group": "C2/m", "property": "electric field gradients and quadrupole couplings", "method": {"name": "r²SCAN", "program": "dft", "known_error": "In our tests on 74 crystals, none a known magnet or with a U, 83 quadrupole couplings lay typically 10% from the measured ones, but small ones can be far off, and in four salts with nearly degenerate d orbitals Fe's Mössbauer splittings were mostly 1.6 to 3 times too large."}, "notes": ["The gradients are for atoms at rest. Vzz is the tensor's principal value of largest size. A coupling is the size of eQVzz/h, for the isotope's tabulated quadrupole moment Q (Stone, IAEA, INDC(NDS)-0833, 2021). A site's number counts its element's sites in the structure's order.", "We haven't compared a gradient at Ac1 and Ac2 with measurement, so the known error doesn't cover it.", "The gradients are those of the magnetic state, whose order, uneven filling of the orbitals or slight distortion can give a site a gradient or an asymmetry that the structure's symmetry forbids. Where it makes a site's atoms differ, the largest is given. An NQR line leaves out the hyperfine field of that order, which would split it.", "The values leave out spin–orbit coupling.", "The remaining notes are on the crystal's structure and ground state.", "The magnetic orders were compared without spin–orbit coupling, which is strong on Ru, and can change which is lowest.", "r²SCAN can choose the wrong magnetic order, or give one to a crystal that really has none."], "caution": "Some of these results are doubtful; see the notes after them.", "structure": {"cell": {"a": 12.995, "b": 8.928, "c": 6.232, "beta": 92.65}, "sites": [["Ac", "4i", 0.1076, 0, 0.2763], ["Ac", "8j", 0.122, 0.2693, 0.769], ["Ru", "4i", 0.3259, 0, 0.747], ["O", "4g", 0, 0.1574, 0], ["O", "4h", 0, 0.1706, 0.5], ["O", "4i", 0.1699, 0, 0.6909], ["O", "4i", 0.2844, 0, 0.0308], ["O", "4i", 0.3164, 0, 0.4463], ["O", "4i", 0.4627, 0, 0.7773], ["O", "8j", 0.1838, 0.2868, 0.2429]], "relaxed_in": "r²SCAN", "starting_structure": "a guess, made by putting other elements into another crystal's structure, and relaxing or resizing it with learned potentials"}, "values": {"sites": {"Ac1": {"Vzz_1e21_V_per_m2": 11.0, "asymmetry": 0.79}, "Ac2": {"Vzz_1e21_V_per_m2": -49.3, "asymmetry": 0.16}, "Ru": {"Vzz_1e21_V_per_m2": 14.4, "asymmetry": 0.01, "isotope": "101Ru", "quadrupole_coupling_size_MHz": 160, "highest_NQR_line_MHz": 48.0}, "O1": {"Vzz_1e21_V_per_m2": -0.98, "asymmetry": 0.42, "Vzz_axis": "at 31° to its shortest bond (to Ac)", "isotope": "17O", "quadrupole_coupling_size_MHz": 0.606, "highest_NQR_line_MHz": 0.176}, "O2": {"Vzz_1e21_V_per_m2": -0.95, "asymmetry": 0.06, "Vzz_axis": "at 24° to its shortest bond (to Ac)", "isotope": "17O", "quadrupole_coupling_size_MHz": 0.59, "highest_NQR_line_MHz": 0.177}, "O3": {"Vzz_1e21_V_per_m2": -6.04, "asymmetry": 0.94, "Vzz_axis": "at 89° to its shortest bond (to Ru)", "isotope": "17O", "quadrupole_coupling_size_MHz": 3.74, "highest_NQR_line_MHz": 0.999}, "O4": {"Vzz_1e21_V_per_m2": 9.42, "asymmetry": 0.66, "Vzz_axis": "at 25° to its shortest bond (to Ru)", "isotope": "17O", "quadrupole_coupling_size_MHz": 5.83, "highest_NQR_line_MHz": 1.63}, "O5": {"Vzz_1e21_V_per_m2": 8.9, "asymmetry": 0.2, "Vzz_axis": "at 19° to its shortest bond (to Ru)", "isotope": "17O", "quadrupole_coupling_size_MHz": 5.51, "highest_NQR_line_MHz": 1.64}, "O6": {"Vzz_1e21_V_per_m2": -2.18, "asymmetry": 0.76, "Vzz_axis": "along b", "isotope": "17O", "quadrupole_coupling_size_MHz": 1.35, "highest_NQR_line_MHz": 0.372}, "O7": {"Vzz_1e21_V_per_m2": 5.28, "asymmetry": 0.86, "Vzz_axis": "at 22° to its shortest bond (to Ru)", "isotope": "17O", "quadrupole_coupling_size_MHz": 3.27, "highest_NQR_line_MHz": 0.884}}}, "ground_state": {"method": "r²SCAN", "program": "dft", "energy_above_hull_meV_per_atom": 29, "magnetic_order": "antiferromagnetic"}, "notes_on_the_results": {"notes": ["By Löwdin's projections, O3's p orbital along the axis of Vzz holds 1.71 electrons, and the two across it 1.57 each on average; O4's p orbital along the axis of Vzz holds 1.42 electrons, and the two across it 1.67 each on average; O5's p orbital along the axis of Vzz holds 1.44 electrons, and the two across it 1.67 each on average. These counts move charge from anions to cations, so they compare only between sites with like neighbours, and to about 0.03 electron. In our tests such counts followed large changes of a gradient, but not always those of about 10%.", "Where the asymmetry is near 1, Vzz's sign and axis say little.", "The remaining notes are on the crystal's structure and ground state.", "Without a U, the gap in r²SCAN of a compound with moments on an open d shell can be several times too narrow."]}, "run_times": {"this_property": ["r²SCAN single point with electric field gradients (24 atoms, 120 k-points, spin-polarised): 2.4 min on 16 vCPUs (Intel Xeon).", "r²SCAN single point (24 atoms, 120 k-points, spin-polarised): 3.3 min on 16 vCPUs (Intel Xeon).", "Together these used 91 vCPU-minutes."]}}